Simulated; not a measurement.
{"formula": "KLaS2", "space_group": "P6_3/mmc", "property": "relaxed structure and formation energy", "method": {"name": "r²SCAN+rVV10", "program": "dft"}, "notes": ["A learned potential took the relaxation's first steps, and DFT finished it. No distortion of lower symmetry was looked for, except any that an order of spins or orbitals brings, so the crystal may be unstable against one.", "The hull is built from a list of measured and predicted phases of these elements, in the same method. Most of those were relaxed by a learned potential and then loosely by DFT, which in a few left the potential's cell as it was.", "The formation energy is relative to bcc K, double hcp La and orthorhombic S₈.", "The gap in r²SCAN+rVV10 is typically 20 to 30% too narrow, by our tests."], "values": {"formation_energy_eV_per_atom": -2.195, "energy_above_hull_meV_per_atom": 10, "cohesive_energy_eV_per_atom": 5.02, "band_gap_eV": 2.9, "gap_is_direct": false, "least_direct_gap_eV": 3.13, "density_g_per_cm3": 3.49, "volume_Å3_per_atom": 28.78, "magnetic_order": "none", "dimensions_of_bonding": 3, "is_polar": false, "nearest_neighbours_Å": {"La–S": 2.9, "K–S": 3.25}, "neighbours": {"K": "6 S at 3.25 Å [KS₆ trigonal prism]", "La": "6 S at 2.90 Å [LaS₆ octahedron, angles 86 to 94°]", "S": "3 La at 2.90 Å and 3 K at 3.25 Å"}, "lowest_mixture_of_other_formulas": [{"formula": "KLa5S8", "space_group": "I-4", "share_of_atoms": 0.7, "formation_energy_eV_per_atom": -2.452, "structure_is_by_analogy": true}, {"formula": "K2S", "space_group": "Fm-3m", "share_of_atoms": 0.3, "formation_energy_eV_per_atom": -1.27, "structure_is_from": "the Materials Project"}], "energy_above_that_mixture_meV_per_atom": -98}, "measured": ["Measured on KLaS2 (R-3m): band gap 3.82 eV (doped, band edge in photoluminescence excitation).", "Measured on KLaS2 (R-3m): volume 28.79 Å³/atom (300 K, diffraction)."], "structure": {"cell": {"a": 4.257, "c": 14.67}, "sites": [["K", "2c", "1/3", "2/3", 0.25], ["La", "2a", 0, 0, 0], ["S", "4f", "1/3", "2/3", 0.6055]], "relaxed_in": "r²SCAN+rVV10", "before_relaxation": {"source": "a calculated one from the Alexandria database", "space_group": "P6_3/mmc", "cell": {"a": 4.287, "c": 14.832}, "sites": [["K", "2c", "1/3", "2/3", 0.25], ["La", "2a", 0, 0, 0], ["S", "4f", "1/3", "2/3", 0.6035]]}}, "notes_on_the_results": {"notes": ["Through its 6 S, La shares edges with 6 La. That count leaves out K.", "The crystal lies 10 meV per atom above another structure of this formula, a measured one (COD 2105798) in space group R-3m. That structure has a formation energy of −2.205 eV per atom and 28.7 Å³ per atom, and is listed with 4 atoms in its primitive cell. On its own mesh of k-points, that structure's gap is 2.9 eV in r²SCAN+rVV10.", "No moments survive from a start with parallel spins.", "The band gap is indirect, from a point near k = (0.13, 0.12, 0) to M. The least direct gap lies at M. Here k is in the reciprocal axes of the conventional cell."], "on_the_method": {"known_error": "On compounds with a large volume per atom in our tests, it missed measured formation enthalpies by 0.06 eV per atom and volumes by 1.7% on average. Its competing phases and elements may have used any of our builds. Put on one zero, their energies agreed within 0.13 meV per atom in nine of ten, but about one magnetic run in fifty ended in another state."}}, "run_times": {"relaxation_and_ground_state": ["The learned potential PET-MAD, first guess at the structure, which DFT may not use (8 atoms): 10 s on 4 vCPUs (AMD EPYC).", "r²SCAN+rVV10 single point, 2 runs (8 atoms): 11 s (243 k-points) and 21 s (54 k-points, spin-polarised) on 4 vCPUs (Intel Xeon).", "r²SCAN+rVV10 relaxation (8 atoms, 54 k-points, 4 steps): 19 s on 4 vCPUs (Intel Xeon).", "r²SCAN+rVV10 single point with band energies, 3 runs (8 atoms, 54 k-points): from 9 s (bands at 15 k-points) to 13 s (bands at 48 k-points) on 4 vCPUs (Intel Xeon), summing to 31 s.", "Together these used 6.1 vCPU-minutes."]}}